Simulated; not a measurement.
{"formula": "Sr3GaAlSn2", "space_group": "Imm2", "property": "surface energy and work function", "of": {"face": "(0 1 1)", "terminations": ["Sr, with Sn at 0.85 Å and Ga at 1.23 Å beneath it as cut", "Sr, with Sr at 0.86 Å, Sn at 1.72 Å and Al at 2.10 Å beneath it as cut"]}, "method": {"name": "r²SCAN on a slab", "program": "dft", "known_error": "In our r²SCAN tests, work functions were 0.2 eV too low on average and up to 0.7 (37 faces of 16 crystals), and five elements' mean surface energies within 21% of measurement; compounds' are untested."}, "notes": ["The surface stress is rough: in our test on one face of a metal, it went from 0.8 to 1.9 N/m with the mesh and the thickness.", "The cut breaks 13.1 Sr–Sn (3.43 to 3.75 Å), 8.8 Sr–Sr (4.28 to 4.30 Å), 6.6 Sr–Al (3.44 to 3.57 Å) and 6.6 Sr–Ga (3.41 to 3.55 Å) bonds per nm², for the two new faces together.", "The slab's two sides differ, so its energy and stress are their means, and any pair of numbers is in the order of the terminations.", "The slab is bare and stoichiometric. A learned potential (PET-OMat) chose its cut and starting positions, from which r²SCAN relaxed it, with its middle held. A reconstruction may have been missed, and no other thickness was tried.", "The values leave out spin–orbit coupling."], "values": {"mean_surface_energy_J_per_m2": 0.84, "work_function_eV": [2.61, 2.93], "mean_tensile_surface_stress_averaged_over_directions_N_per_m": 0.2, "outer_atoms_move_out_from_slab_middle_A": [{"Sr": -0.23}, {"Sr": -0.32}]}, "structure": {"cell": {"a": 4.476, "b": 4.962, "c": 19.791}, "sites": [["Sr", "2a", 0, 0, 0], ["Sr", "2a", 0, 0, 0.3631], ["Sr", "2b", 0, 0.5, 0.6787], ["Ga", "2b", 0, 0.5, 0.1184], ["Al", "2b", 0, 0.5, 0.2425], ["Sn", "2a", 0, 0, 0.5401], ["Sn", "2a", 0, 0, 0.8207]], "relaxed_in": "r²SCAN", "starting_structure": "a calculated one from the Open Quantum Materials Database", "slab": {"atoms": 21, "thickness_A": 14.4, "surface_cell": {"a": 4.48, "b": 10.44, "gamma": 77.6}}}, "ground_state": {"method": "r²SCAN", "program": "dft", "energy_above_hull_meV_per_atom": 0, "magnetic_order": "none"}, "notes_on_the_results": {"notes": ["Another cut of this face gives 0.83 J/m², as the mean of its two sides."]}, "run_times": {"this_property": ["The learned potential PET-OMat, first guess at the structure, which DFT may not use (7 atoms): 17 s on 4 vCPUs (AMD EPYC).", "The learned potential PET-OMat, screening and relaxations of candidate slabs, 3 runs (at most 112 atoms): from 34 s (1 face) to 2.1 min (13 faces) on 16 vCPUs, summing to 3.9 min.", "r²SCAN relaxation in a fixed cell, 5 runs (cell with vacuum): from 15 s (14 atoms, 72 k-points, 4 steps) to 3.3 min (28 atoms, 32 k-points, 6 steps) on 16 vCPUs, summing to 7.4 min.", "r²SCAN single point, 8 runs: from 16 s (14 atoms, 143 k-points, cell with vacuum) to 1.9 min (21 atoms, 78 k-points, cell with vacuum) on 16 vCPUs, summing to 9.5 min.", "Together these used 5.6 vCPU-hours.", "These runs were for 5 cuts of its faces together."]}}